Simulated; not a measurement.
{"formula": "BaGa12Ge4", "space_group": "Im-3", "property": "Bader charges", "method": {"name": "r²SCAN, with Bader's analysis of the density", "program": "our DFT code", "known_error": "In our tests on over 100 crystals, our DFT code's and VASP's mean charges of an element differed by 0.01 e in the median, and by about 0.3 e at most, in perchlorates, where our DFT code's match a calculation with all the electrons."}, "notes": ["A Bader charge is not an oxidation state: in a salt it's usually smaller, and in an alloy it also counts how the atoms share the space.", "Our own script averages the atoms' charges, and gives any maximum of the density on a bond between two like atoms of a non-metal or metalloid to those atoms.", "Electrons between the atoms, as in an electride, count as an atom's unless the density has a maximum there."], "structure": {"cell": {"a": 8.945}, "sites": [["Ba", "2a", 0, 0, 0], ["Ga", "24g", 0, 0.1463, 0.3598], ["Ge", "8c", 0.25, 0.25, 0.25]], "relaxed_in": "r²SCAN", "starting_structure": "a calculated one from the Alexandria database"}, "values": {"mean_charges_e": {"Ba": 1.25, "Ga": 0.1, "Ge": -0.61}, "mean_basin_volumes_Å3": {"Ba": 26.2, "Ga": 20.0, "Ge": 23.0}}, "ground_state": {"method": "r²SCAN", "program": "our DFT code", "energy_above_hull_meV_per_atom": 114, "magnetic_order": "none"}, "run_times": {"this_property": ["Our DFT code, r²SCAN single point with Bader charges (17 atoms, 256 k-points): 47 s on 4 vCPUs (Intel Xeon)."]}}